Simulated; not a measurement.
{"formula": "C30H34O8", "space_group": "C2", "property": "refractive index and optical absorption", "method": {"name": "r²SCAN+rVV10 by independent particles, moved to HSE06's gap, without excitons, local fields, phonons or spin–orbit coupling", "program": "dft", "known_error": "In our tests on three crystals of molecules or rare-gas atoms the refractive index was 6 to 9% too high, partly because their relaxed cells are denser than the measured ones."}, "notes": ["Local fields, which are strong in a molecule or a molecular ion, would lower the index most along its bonds, and can halve the birefringence, though they hardly changed a carbonate's.", "The onsets rest on HSE06's gap, which is too narrow in such crystals, and leave out excitons, which lower a real edge and so take back much of that error, or reverse it. In our two tests, that gap lay 0.3 and 0.4 eV above the measured edge of absorption.", "Coordinates of k are in the reciprocal axes of the conventional cell.", "The remaining notes are on the crystal's structure and ground state.", "In a crystal of molecules, the gap in r²SCAN+rVV10 was typically 35 to 45% narrower than by G₀W₀ in our tests."], "structure": {"cell": {"a": 15.14, "b": 5.949, "c": 14.558, "beta": 112.75}, "sites": [["C", "4c", 0.0317, 0, 0.0552], ["C", "4c", 0.0336, 0.474, 0.787], ["C", "4c", 0.0442, 0.8776, 0.747], ["C", "4c", 0.0616, 0.6386, 0.7226], ["C", "4c", 0.0689, 0.5207, 0.2238], ["C", "4c", 0.0796, 0.7652, 0.2004], ["C", "4c", 0.1168, 0.2603, 0.4809], ["C", "4c", 0.1315, 0.0829, 0.5475], ["C", "4c", 0.138, 0.0349, 0.079], ["C", "4c", 0.1678, 0.4593, 0.5123], ["C", "4c", 0.1845, 0.8312, 0.217], ["C", "4c", 0.1876, 0.8255, 0.0605], ["C", "4c", 0.1961, 0.1051, 0.6454], ["C", "4c", 0.2325, 0.482, 0.6103], ["C", "4c", 0.2461, 0.3058, 0.6773], ["H", "4c", 0.0084, 0.1401, 0.0898], ["H", "4c", 0.0194, 0.6048, 0.6436], ["H", "4c", 0.0403, 0.301, 0.7661], ["H", "4c", 0.0534, 0.9968, 0.6947], ["H", "4c", 0.0667, 0.2411, 0.4044], ["H", "4c", 0.0822, 0.4934, 0.8651], ["H", "4c", 0.0914, 0.4147, 0.1758], ["H", "4c", 0.0949, 0.9231, 0.8221], ["H", "4c", 0.0929, 0.9262, 0.5229], ["H", "4c", 0.118, 0.488, 0.3004], ["H", "4c", 0.137, 0.6198, 0.7345], ["H", "4c", 0.1404, 0.726, -0.0021], ["H", "4c", 0.1512, 0.1886, 0.0453], ["H", "4c", 0.1584, 0.5977, 0.4609], ["H", "4c", 0.2083, -0.0326, 0.6977], ["H", "4c", 0.2273, 0.1362, 0.3652], ["H", "4c", 0.2532, 0.8706, 0.0501], ["O", "4c", 0.02, 0.7922, 0.0975], ["O", "4c", 0.052, 0.9131, 0.2598], ["O", "4c", 0.1844, 0.0563, 0.1851], ["O", "4c", 0.2129, 0.6997, 0.1512]], "relaxed_in": "r²SCAN+rVV10", "starting_structure": "a measured one from the Crystallography Open Database"}, "values": {"refractive_index_at_long_wavelengths": 1.67, "electronic_permittivity": 2.8, "refractive_index_at_589_nm": 1.7, "refractive_index_at_589_nm_by_polarisation": {"at 14° from a": 1.6, "along b": 1.72, "at 37° from c": 1.77}, "birefringence_at_long_wavelengths": 0.147, "birefringence_at_589_nm": 0.164, "abbe_number": 38, "onset_of_direct_absorption_at_1_per_μm_eV": 5.46, "onset_above_band_gap_eV": 0.05, "onset_of_direct_absorption_at_10_per_μm_eV": 5.51, "direct_absorption_at_589_nm_per_μm": 0, "efficiency_of_an_ideal_solar_cell_0.5_μm_thick_by_direct_absorption_percent": 0.0}, "ground_state": {"method": "r²SCAN+rVV10", "program": "dft", "energy_above_hull_meV_per_atom": 206, "magnetic_order": "none"}, "notes_on_the_results": {"notes": ["Every transition is moved up by 0.84 eV, which makes the least direct gap 5.46 eV, as in HSE06. The band gap in HSE06 is 5.41 eV, and without phonons nothing is absorbed between the two.", "The transition across r²SCAN+rVV10's least direct gap, at a point near k = (0.92, 0.41, −0.45), is weak: its Kane energy 2|p|²/m is 0.40 eV, as a mean over polarisations. The first transition at that point whose mean Kane energy is 1 eV or more lies 0.38 eV higher. But absorption is strong just above that gap, so the transition across the least direct gap doesn't describe the edge.", "The polarisations' onsets lie close together: their spread, from where one reaches 1 per μm to where all do, is 0.05 eV.", "Up to 12 eV, the mean ε₂, smoothed by 0.1 eV, has a peak of 3.8 at 6.0 eV.", "The remaining notes are on the crystal's structure and ground state.", "Its volume ends 6% smaller than in the measured structure from which it began. The calculation leaves out thermal and zero-point expansion."]}, "run_times": {"this_property": ["HSE06 single point with band energies (72 atoms, 15 k-points, bands at 7 k-points): 2.0 min on 16 vCPUs (Intel Xeon).", "r²SCAN+rVV10 single point with independent-particle optics (72 atoms, 30 k-points, 259 bands, k·p interpolation between the k-points): 1.9 min on 16 vCPUs (Intel Xeon).", "r²SCAN+rVV10 single point with independent-particle optics (72 atoms, 30 k-points, 1 k-point for the optics, 110 empty bands): 43 s on 16 vCPUs (Intel Xeon).", "Together these used 74 vCPU-minutes."]}}